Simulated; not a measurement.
{"what": "The least recoil energy that knocks SiCl off a surface, as in sputtering and in the ion step of plasma atomic layer etching", "surface": "Si(100)-(2×1), with one H on each dimer atom, then modified (H replaced by Cl: 8 in the cell, or 6.8 per nm²)", "kick": "It's given to the group SiCl, led by its Si, along the outward normal. All its atoms get the same velocity, whereas a real collision usually hits one. Of a recoil of the Si alone, only 44% would be the motion of the group as a whole, so its threshold could be quite different.", "series": "Other records change the material, its ending, the modifier, its coverage, the kicked atoms or the angle.", "method": "Born–Oppenheimer molecular dynamics in plane-wave PAW DFT, with r²SCAN in VASP, a cutoff of 400 eV and no dipole correction. It has a shifted 2×2 mesh, Gaussian smearing of 0.08 eV, whose free energy it follows, and the PAW files Cl, H and Si.", "search": "The kicked atoms are given one common velocity, and the rest start still, at 0 K. Velocity Verlet moves them on VASP's forces, with no thermostat and a time step that keeps each move under about 0.1 Å. As bonds stretch, the electrons are solved again from spin-polarised starts, and a lower state is taken. A trial near the threshold then goes back to about where that state became the lower. The energy that it still gains is added to the outward motion of the kicked atoms and their ligands. A trial ends once the leading atom has turned back, or has come clear, with whatever it carries, by 2.5 Å more than the covalent radii's sum and at least 4 Å, or by 0.8 Å less once it's over the whole slab and pulled by under 0.2 eV/Å. One that does neither in 1.6 ps or 700 steps, or that nears the slab's next image, counts as not leaving. One that is clear counts as leaving if it has energy to spare. That is its kinetic energy along the normal, less the binding that remains and the numerical drift of the total energy, of which a hot molecule, or one with atoms that weren't kicked, is charged only its rise's share. The binding comes from the slab and the fragment calculated apart, each neutral and as it stands. Kicks are tried until one that takes it off and one that doesn't lie within 6%. That assumes that a stronger kick never does less, which can fail where the atom runs into others or can take them with it. Where that seemed likely, a weaker kick was tried too.", "limits": "This is one site and one direction, and counts only the first flight. What leaves is taken to be neutral, and the electrons stay in their lowest state that was found. Their total spin is free to change, which a real flight may be too quick for, and would then cost more. There are no vibrations, which would spread the threshold, and no spin–orbit coupling, which would lower it for a heavy open-shell atom. It isn't the ion energy at which sputtering begins, since an ion passes on only part of its energy, and that has to be turned outwards.", "check_against_measurements": "Three thresholds in r²SCAN were checked against electron-beam damage. A threshold's largest part is the energy to free an atom, which was checked by 24 elements' cohesive energies, without zero-point or spin–orbit terms. In r²SCAN those are a mean of 0.36 eV (6%) off, and the differences between elements 0.51 eV (25%), of which 94% have the right sign. The three thresholds meet the marks that were set beforehand, but those differences miss theirs, of 20%, so a comparison between elemental solids is rough. Si's own cohesive energy is 4.67 eV, 0.2% over its sublimation enthalpy at 298 K (CODATA, 1989). Its bonds to other elements weren't checked.", "slab": "Cl₈H₁₆Si₅₆, over 118 Å². The slab was cut from the bulk crystal, with 7 atomic layers and an H-capped back. The lowest 2 layers and their H are held. Of the surface before its modification: This is the flat monohydride, whereas a wafer that was last cleaned in HF is rougher and richer in H. The modified layer is the lowest, in r²SCAN+rVV10 in our DFT code, of those that learned potentials proposed after 9,779 trial structures. A plasma leaves a layer that is less ordered, and often thicker. Its lattice is r²SCAN+rVV10's, from our DFT code. Its free atoms were relaxed in r²SCAN in VASP, to a largest force of 0.03 eV/Å.", "threshold_in_r²SCAN": {"eV": 9.29, "between_eV": [9.029, 9.526], "found": "where the spare energy vanishes, by interpolation", "the_Si_leaves_just_above_it_as": "SiCl", "ratio_to_the_frozen_removal_energy": 1.49}, "the_kicked_atoms": {"about": "In r²SCAN, before the kick. Bonds are judged by distance, up to 1.25 times the covalent radii's sum, but none is counted between a compound's cations, and only one for an H on a non-metal. Bader's charges scatter by about 0.1 e between like atoms, and divide a bond between the host's own atoms unreliably.", "kicked_mass_Da": 63.5, "depth_of_the_Si_under_the_highest_atom_Å": 1.94, "bonds_to_the_rest_Å": {"Si–Si": [2.35, 2.35, 2.42]}, "bonds_within_the_group_Å": {"Si–Cl": [2.06]}, "Bader_charges_e": {"the_kicked_Si": 0.68, "the_whole_group": -0.05, "mean_of_the_atoms_that_hold_it": {"Si": 0.27}}, "the_slab's_gap_on_these_k_points_eV": 1.53}, "frozen_removal_energy": {"about": "The energy to take the kicked atoms far away with every atom frozen, theirs and the slab's, as single points on the r²SCAN structure. The slab and the free atoms are each neutral, and each the lowest that a few starting spins led to. The other methods start from r²SCAN's electronic states, and only rVV10 has long-range dispersion. Nothing relaxes, so it's more than a desorption energy.", "eV": {"r²SCAN": 6.24, "r²SCAN+rVV10": 6.5, "PBEsol": 6.16, "RPBE": 5.38, "HSE06": 6.27}, "the_methods": "agree that it costs energy", "spread_eV": 1.12, "spread_%_of_r²SCAN's": 18.0, "moments_in_r²SCAN_μB": {"free SiCl": 1, "the slab that is left": 1.0}}, "trials_in_r²SCAN": [{"kick_eV": 9.029, "outcome": "SiCl comes clear, but would fall back", "after_fs": 225, "steps_calculated": 73, "highest_rise_of_the_group's_centre_Å": 3.85, "kinetic_energy_along_the_normal_eV": 0.02, "binding_that_remains_eV": 0.2, "spare_eV": -0.27, "gained_by_changes_of_spin_state_eV": 0.01, "drift_of_the_total_energy_%_of_the_kick": 1.7}, {"kick_eV": 9.526, "outcome": "SiCl leaves", "after_fs": 177, "steps_calculated": 65, "highest_rise_of_the_group's_centre_Å": 4.31, "kinetic_energy_along_the_normal_eV": 0.5, "binding_that_remains_eV": 0.2, "spare_eV": 0.24, "gained_by_changes_of_spin_state_eV": 0.04, "drift_of_the_total_energy_%_of_the_kick": 0.9}], "the_slowest_flight_that_left": {"about": "In r²SCAN, after the kick of 9.526 eV. The rise, the kinetic energy and the pull are along the normal, for the centre of mass of the kicked atoms with any ligands that hung on them, less any that have broken away. Their moment is that within the PAW spheres, which hold only part of it.", "columns": ["fs", "rise_Å", "kinetic_energy_eV", "the_cell's_potential_energy_eV", "pull_back_eV_per_Å", "moment_μB"], "rows": [[9.72, 0.51, 8.56, 0.94, 3.42, 0.0], [20.19, 1.01, 6.45, 2.76, 4.7, 0.0], [33.85, 1.55, 3.97, 4.79, 3.86, 0.0], [50.62, 2.07, 2.57, 6.02, 1.8, 0.0], [69.29, 2.55, 1.84, 6.54, 1.46, 0.0], [91.66, 3.03, 1.24, 6.56, 1.03, 0.0], [120.21, 3.53, 0.82, 7.16, 0.69, 0.16], [153.44, 4.01, 0.59, 7.28, 0.34, 0.24]], "hardest_pull_eV_per_Å": 4.79, "at_a_rise_of_Å": 1.17, "as_SiCl_comes_clear": {"angle_from_the_normal_deg": 31, "kinetic_energy_of_its_sideways_motion_eV": 0.18, "kinetic_energy_of_its_rotation_and_vibration_eV": 0.52, "kinetic_energy_of_the_slab_eV": 1.09, "largest_move_of_an_atom_of_the_slab_Å": 1.08}}, "tests_of_the_method": {"The frozen removal energy in r²SCAN on a Γ-centred 3×3 mesh": {"eV": 6.23, "difference_eV": 0.0, "difference_%": 0.0}}, "structure": {"about": "In Å, with atoms counted from 0.", "cell": [[10.872, 0.0, 0.0], [0.0, 10.872, 0.0], [0.0, 0.0, 24.9]], "symbols": ["Si", "Si", "Si", "Si", "Si", "Si", "Si", "Si", "Si", "Si", "Si", "Si", "Si", "Si", "Si", "Si", "H", "H", "H", "H", "H", "H", "H", "H", "H", "H", "H", "H", "H", "H", "H", "H", "Si", "Si", "Si", "Si", "Si", "Si", "Si", "Si", "Si", "Si", "Si", "Si", "Si", "Si", "Si", "Si", "Si", "Si", "Si", "Si", "Si", "Si", "Si", "Si", "Si", "Si", "Si", "Si", "Si", "Si", "Si", "Si", "Si", "Si", "Si", "Si", "Si", "Si", "Si", "Si", "Cl", "Cl", "Cl", "Cl", "Cl", "Cl", "Cl", "Cl"], "positions": [[5.436, 5.436, 2.928], [8.154, 8.154, 2.928], [5.436, 0.0, 2.928], [8.154, 2.718, 2.928], [0.0, 5.436, 2.928], [2.718, 8.154, 2.928], [0.0, 0.0, 2.928], [2.718, 2.718, 2.928], [9.513, 6.795, 4.287], [1.359, 9.513, 4.287], [9.513, 1.359, 4.287], [1.359, 4.077, 4.287], [4.077, 6.795, 4.287], [6.795, 9.513, 4.287], [4.077, 1.359, 4.287], [6.795, 4.077, 4.287], [4.63, 4.63, 2.006], [6.242, 6.242, 2.006], [7.348, 7.348, 2.006], [8.959, 8.959, 2.006], [4.632, 10.068, 2.0], [6.239, 0.804, 2.0], [7.35, 1.914, 2.0], [8.957, 3.522, 2.0], [0.804, 6.239, 2.0], [10.068, 4.632, 2.0], [3.522, 8.957, 2.0], [1.914, 7.35, 2.0], [0.806, 0.806, 2.006], [10.066, 10.066, 2.006], [1.912, 1.912, 2.006], [3.524, 3.524, 2.006], [8.176, 5.414, 5.644], [0.022, 8.132, 5.644], [8.132, 0.022, 5.644], [10.85, 2.74, 5.644], [2.696, 5.458, 5.644], [5.414, 8.176, 5.644], [2.74, 10.85, 5.644], [5.458, 2.696, 5.644], [1.359, 6.794, 7.078], [4.077, 9.512, 7.078], [1.359, 1.359, 6.922], [4.077, 4.077, 6.922], [6.795, 6.795, 6.922], [9.513, 9.513, 6.922], [6.795, 1.359, 7.078], [9.513, 4.077, 7.078], [0.0, 5.435, 8.474], [2.718, 8.153, 8.474], [0.001, 0.0, 8.243], [2.718, 2.718, 8.243], [5.436, 5.436, 8.243], [8.154, 8.153, 8.243], [5.436, -0.001, 8.474], [8.154, 2.717, 8.474], [4.142, 6.728, 9.724], [6.86, 9.446, 9.724], [4.011, 1.424, 9.724], [6.729, 4.142, 9.724], [9.447, 6.86, 9.724], [1.293, 9.578, 9.724], [9.578, 1.292, 9.724], [1.425, 4.01, 9.724], [3.222, 4.93, 10.936], [5.94, 7.648, 10.937], [2.216, 0.502, 10.938], [4.933, 3.22, 10.938], [7.651, 5.938, 10.938], [10.369, 8.656, 10.938], [8.658, 10.366, 10.937], [0.505, 2.212, 10.936], [5.432, 2.722, 12.872], [2.714, 0.004, 12.872], [2.727, 5.426, 12.872], [5.444, 8.145, 12.872], [0.009, 2.708, 12.872], [10.867, 8.158, 12.872], [8.149, 5.441, 12.872], [8.162, 10.862, 12.872]], "held_atoms": [0, 1, 2, 3, 4, 5, 6, 7, 8, 9, 10, 11, 12, 13, 14, 15, 16, 17, 18, 19, 20, 21, 22, 23, 24, 25, 26, 27, 28, 29, 30, 31], "kicked_atoms": [64, 74], "direction_of_the_kick": [0, 0, 1], "moves_of_over_0.2_Å_by_the_end_of_the_trial_at_9.526_eV": {"Si 54": [-0.02, 0.04, 0.2], "Si 55": [-0.04, 0.02, 0.21], "Si 56": [-0.36, -0.19, -0.09], "Si 57": [-0.15, -0.06, 0.21], "Si 58": [0.09, 0.05, 0.3], "Si 59": [-0.06, -0.09, 0.3], "Si 60": [-0.17, 0.09, 0.11], "Si 61": [-0.09, 0.17, 0.11], "Si 62": [0.06, 0.15, 0.21], "Si 63": [0.19, 0.36, -0.09], "Si 64": [-0.28, 0.28, 4.59], "Si 65": [-0.33, -0.15, 0.08], "Si 66": [-0.02, 0.17, 0.13], "Si 67": [0.27, -0.27, 0.61], "Si 68": [-0.17, 0.02, 0.12], "Si 71": [0.14, 0.33, 0.08], "Cl 72": [0.74, -0.75, 0.24], "Cl 74": [1.12, -1.12, 4.08], "Cl 79": [0.26, -0.27, 0.18]}}, "run_times": ["r²SCAN relaxation in VASP (80 atoms): 380 s on 32 vCPUs (AMD EPYC).", "single point in VASP (r²SCAN), 6 runs (78 to 80 atoms): 72 to 502 s each on 32 vCPUs (AMD EPYC, Intel Xeon).", "single points of a free atom or molecule in VASP, in several spin states (r²SCAN), 3 runs (2 atoms): 42 to 92 s each on 16 vCPUs (AMD EPYC, Intel Xeon).", "a leg of a r²SCAN trajectory in VASP, 2 runs (80 atoms): 4,461 to 4,467 s each on 32 vCPUs (AMD EPYC).", "single points in VASP (r²SCAN, r²SCAN+rVV10, PBEsol, RPBE), 2 runs (78 to 80 atoms): 207 to 353 s each on 32 vCPUs (AMD EPYC).", "single points of a free atom or molecule in VASP, in several spin states (r²SCAN, r²SCAN+rVV10, PBEsol, RPBE) (2 atoms): 88 s on 16 vCPUs (AMD EPYC).", "r²SCAN single point in VASP, with Bader's charges by critic2 (80 atoms): 176 s on 32 vCPUs (Intel Xeon).", "single points in VASP (r²SCAN, HSE06), 2 runs (78 to 80 atoms): 959 to 1,867 s each on 32 vCPUs (AMD EPYC, Intel Xeon).", "single points of a free atom or molecule in VASP, in several spin states (r²SCAN, HSE06) (2 atoms): 75 s on 16 vCPUs (Intel Xeon)."]}